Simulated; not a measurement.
{"formula": "Cu2GaSe3", "space_group": "Cc", "property": "plasma frequency and Fermi velocity", "method": {"name": "r²SCAN", "program": "The DFT code and BoltzTraP2 26.3.1", "known_error": "In our tests on 28 metals, its plasma frequencies missed the measured ones by 13% in the median and were mostly too high, most of all in the magnets Fe and FeSn, at 1.7 and 2.6 times the measured."}, "notes": ["BoltzTraP2 interpolated the bands from 654 irreducible k-points. The sums over the Fermi surface are at 300 K, without spin–orbit coupling. The plasma frequency is Drude's, unscreened. All electrons are taken to have one mean free path λ, which isn't calculated. Correlations that make electrons heavier are left out."], "structure": {"cell": {"a": 6.812, "b": 11.785, "c": 6.746, "beta": 109.51}, "sites": [["Cu", "4a", 0, 0.0832, 0], ["Cu", "4a", 0.0103, 0.2496, 0.5022], ["Ga", "4a", 0.015, 0.4138, 0.0114], ["Se", "4a", 0.3779, 0.0847, 0.1259], ["Se", "4a", 0.3806, 0.2529, 0.6288], ["Se", "4a", 0.3891, 0.4159, 0.1278]], "relaxed_in": "r²SCAN", "starting_structure": "a calculated one from the Open Quantum Materials Database"}, "values": {"plasma_frequency_eV": 2.71, "rms_fermi_velocity_1e5_m_per_s": 3.55, "resistivity_times_mean_free_path_1e-16_ohm_m2": 25.6, "lowest_plasma_frequency_eV": 2.35, "highest_plasma_frequency_eV": 3.1, "resistivity_times_mean_free_path_along_best_axis_1e-16_ohm_m2": 19.3, "resistivity_times_mean_free_path_along_worst_axis_1e-16_ohm_m2": 34.4}, "ground_state": {"method": "r²SCAN", "program": "dft", "energy_above_hull_meV_per_atom": 0, "magnetic_order": "none"}, "notes_on_the_results": {"notes": ["The plasma frequency is 3.10 eV at 4° from c, 2.63 at 4° from the normal to the bc plane and 2.35 along b, with a root mean square of 2.71. On their own k-mesh, these sums have 0.47 states per eV and atom at the Fermi level.", "The resistivity times λ is 19.3 × 10⁻¹⁶ Ω m² at 4° from c, 27.5 at 4° from the normal to the bc plane and 34.4 along b, with a harmonic mean of 25.6."]}, "run_times": {"this_property": ["r²SCAN single point with band energies, 5 runs (12 atoms, 192 k-points): from 23 s (bands at 94 k-points) to 55 s (bands at 320 k-points) on 16 vCPUs (AMD EPYC), summing to 3.2 min.", "BoltzTraP2, band interpolation and Boltzmann transport, 3 runs (12 atoms, 5 bands): from 3 s (94 irreducible k-points) to 4 s (654 irreducible k-points) on 4 vCPUs (AMD EPYC), summing to 10 s.", "Together these used 52 vCPU-minutes."]}}